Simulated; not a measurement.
{"material": "Be(0001) on MgO(001) (rock salt structure)", "family": "metal films on oxides and halides", "design": {"metal": "Be(0001)", "substrate": "MgO(001)"}, "interface": "Be(0001) on MgO(001) (rock salt structure)", "metal_structure": "hcp", "model": "A clean film on a clean face, at 0 K. It is strained to a common cell with at least six of its atoms to a layer, and never to a smaller one or a multiple of that, even where the two lattices match, so it usually meets the face at many different sites. The work of adhesion is the work to part them, or twice the metal's surface energy if that is less. The contact angle follows from it by the Young–Dupré equation.", "method": "r²SCAN+rVV10 with PAW, in the DFT code. The learned potential PET-MAD searched for the face's reconstruction and the film's placing, and DFT relaxed the lowest that it found, with the ceramic's lower half held and the film's outer layers rigid. There is no dipole correction. Each material's crystal, the ceramic's surface energy and the metal's were calculated once beforehand, and aren't among this design's timed runs. The crystals are from the DFT code, and a surface energy whose method isn't given above is from the DFT code.", "check_against_measurements": {"summary": "The work of adhesion was compared with published wetting, mostly read at second hand (Harding 1970, Ogino 1973, Li 1992, Gladkikh 2015, and others). Nearly all is of liquid drops, whose works were divided by 0.78, the median ratio of the liquids' measured tensions to the calculated surface energies. On 46 pairs, changes were 0.73 J/m² off, against 0.84 for predicting none, but changes of substrate alone were no better than predicting none, and Fe, Co and Ni on silica came out about 1 J/m² too low. So the least change is supported only for a change of metal. A single contact angle, fitted to all pairs, does better, at 0.60. Pairs that reacted in the laboratory were left out, though some are allowed here, such as Ti on MgO. The angle was not scored, and the height and the barrier are unchecked. Three pairs that were found later, on Y₂O₃ and BaTiO₃, were missed by 0.4 to 0.6 J/m², and leave those figures nearly as they are. Only 16 of the listed crystals were compared, so the rest are unchecked, as are films of Sb, Bi and compounds.", "properties": {"work of adhesion": {"bar": "missed, with an error in a change of 0.73 J/m² where at most 0.45 was allowed, and 73% of signs right where 80% were needed", "least_change_taken_as_resolved": "0.8 J/m²"}}, "failed": {"a work of adhesion's change between two substrates": "an error in a change of 0.68 J/m², against a bar of 0.45 and 0.60 for predicting no change"}}, "work_of_adhesion_J_per_m2": 0.42, "work_to_part_J_per_m2": 0.42, "work_to_part_before_sides_relax_J_per_m2": 0.46, "work_to_part_by_PET_MAD_J_per_m2": 0.35, "given_back_as_sides_relax_J_per_m2": {"film": 0.03, "ceramic": 0.01}, "contact_angle_degrees": 142, "metal_surface_energy_J_per_m2": 1.99, "ceramic_surface_energy_mean_of_both_faces_J_per_m2": 1.26, "first_layer_above_highest_ceramic_atom_angstrom": 2.99, "first_layer_to_nearest_ceramic_atom": {"Be–O": {"least_angstrom": 2.85, "mean_angstrom": 3.23, "film_atoms": 12, "film_atoms_near_the_least": 4, "near_means_within_angstrom": 0.35}, "Be–Mg": {"least_angstrom": 3.13, "mean_angstrom": 3.28, "film_atoms": 12, "film_atoms_near_the_least": 12, "near_means_within_angstrom": 0.35}}, "in_the_top_angstrom_of_a_cell_of_the_bare_face": "1 O and 1 Mg", "area_angstrom2": 52.8, "film_principal_strains": [0.0321, -0.0362], "angle_as_laid_between_film_shortest_in_plane_bond_and_face_shortest_repeat_degrees": 0.0, "k_mesh": [4, 3, 1], "electron_barrier_with_HSE06_edges_eV": 4.94, "ceramic_HSE06_gap_on_its_mesh_eV": 6.61, "barrier_range_over_the_middle_atoms_eV": 0.08, "barrier_definition": "The bulk's HSE06 conduction edge, lined up on the electrostatic potential at the slab's middle atoms, less the slab's r²SCAN+rVV10 Fermi level. The range is the span of those atoms' line-ups. That span is between single sites of a thin, relaxed slab, and isn't the mean's error. In 173 test designs the innermost atoms alone moved the mean by at most about 0.25 eV.", "structure_relaxed_by_PET_MAD": {"cell_angstrom": [[2.966, 5.933, 0.0], [-5.933, 5.933, 0.0], [0.0, 0.0, 25.867]], "elements": ["O", "O", "O", "O", "O", "O", "Mg", "Mg", "Mg", "Mg", "Mg", "Mg", "O", "O", "O", "O", "O", "O", "Mg", "Mg", "Mg", "Mg", "Mg", "Mg", "O", "O", "O", "O", "O", "O", "Mg", "Mg", "Mg", "Mg", "Mg", "Mg", "O", "O", "O", "O", "O", "O", "Mg", "Mg", "Mg", "Mg", "Mg", "Mg", "Be", "Be", "Be", "Be", "Be", "Be", "Be", "Be", "Be", "Be", "Be", "Be", "Be", "Be", "Be", "Be", "Be", "Be", "Be", "Be", "Be", "Be", "Be", "Be", "Be", "Be", "Be", "Be", "Be", "Be", "Be", "Be", "Be", "Be", "Be", "Be", "Be", "Be", "Be", "Be", "Be", "Be", "Be", "Be", "Be", "Be", "Be", "Be"], "positions_angstrom": [[-1.483, 4.45, 5.5], [-1.483, 7.416, 5.5], [-4.45, 4.45, 5.5], [-4.45, 7.416, 5.5], [1.483, 4.45, 5.5], [-1.483, 1.483, 5.5], [-0.0, 8.899, 5.54], [-2.966, 5.933, 5.54], [-2.966, 8.899, 5.54], [2.966, 5.933, 5.54], [-0.0, 2.966, 5.54], [-0.0, 5.933, 5.54], [-2.966, 2.966, 7.622], [-2.966, 5.933, 7.622], [-2.966, 8.899, 7.622], [0.0, 0.0, 7.622], [-0.0, 2.966, 7.622], [-0.0, 5.933, 7.622], [-1.483, 4.45, 7.622], [-1.483, 7.416, 7.622], [-4.45, 4.45, 7.622], [-4.45, 7.416, 7.622], [1.483, 4.45, 7.622], [-1.483, 1.483, 7.622], [-1.482, 4.451, 9.712], [-1.482, 7.416, 9.713], [-4.448, 4.45, 9.712], [-4.448, 7.416, 9.712], [1.484, 4.45, 9.712], [-1.482, 1.484, 9.712], [-2.966, 2.968, 9.743], [-2.967, 5.933, 9.743], [-2.966, 8.9, 9.743], [0.002, 0.0, 9.741], [0.001, 2.967, 9.742], [-0.0, 5.933, 9.741], [0.003, 8.901, 11.817], [-2.966, 5.934, 11.82], [-2.964, 8.9, 11.815], [2.97, 5.933, 11.813], [0.002, 2.968, 11.816], [0.003, 5.934, 11.812], [-1.48, 4.45, 11.862], [-1.48, 7.417, 11.858], [-4.449, 4.451, 11.865], [-4.448, 7.414, 11.866], [1.486, 4.448, 11.856], [-1.482, 1.483, 11.854], [0.699, 13.844, 14.942], [1.93, 11.864, 14.919], [3.169, 9.887, 14.92], [-1.528, 13.84, 14.974], [-0.294, 11.864, 14.846], [0.946, 9.891, 14.958], [2.174, 7.908, 14.946], [-2.514, 11.865, 14.88], [-1.284, 9.893, 14.972], [-0.047, 7.908, 14.918], [4.159, 11.866, 14.928], [-0.544, 15.818, 14.933], [-0.403, 14.53, 16.766], [0.832, 12.55, 16.767], [2.069, 10.576, 16.776], [3.301, 8.598, 16.765], [-1.389, 12.542, 16.77], [-0.158, 10.582, 16.768], [1.077, 8.597, 16.771], [2.321, 6.614, 16.766], [-2.388, 10.58, 16.773], [1.822, 14.529, 16.771], [3.058, 12.552, 16.764], [4.29, 10.575, 16.779], [0.694, 13.841, 18.582], [1.93, 11.864, 18.582], [3.166, 9.886, 18.582], [-1.531, 13.841, 18.582], [-0.295, 11.864, 18.582], [0.941, 9.886, 18.582], [2.177, 7.908, 18.582], [-2.52, 11.864, 18.582], [-1.284, 9.886, 18.582], [-0.048, 7.908, 18.582], [4.154, 11.864, 18.582], [-0.542, 15.819, 18.582], [-0.46, 14.5, 20.367], [0.776, 12.523, 20.367], [2.012, 10.545, 20.367], [3.248, 8.568, 20.367], [-1.449, 12.523, 20.367], [-0.213, 10.545, 20.367], [1.023, 8.568, 20.367], [2.259, 6.59, 20.367], [-2.438, 10.545, 20.367], [1.765, 14.5, 20.367], [3.001, 12.523, 20.367], [4.237, 10.545, 20.367]]}, "structure_relaxed_by_DFT": {"cell_angstrom": [[2.966, 5.933, 0.0], [-5.933, 5.933, 0.0], [0.0, 0.0, 25.867]], "elements": ["O", "O", "O", "O", "O", "O", "Mg", "Mg", "Mg", "Mg", "Mg", "Mg", "O", "O", "O", "O", "O", "O", "Mg", "Mg", "Mg", "Mg", "Mg", "Mg", "O", "O", "O", "O", "O", "O", "Mg", "Mg", "Mg", "Mg", "Mg", "Mg", "O", "O", "O", "O", "O", "O", "Mg", "Mg", "Mg", "Mg", "Mg", "Mg", "Be", "Be", "Be", "Be", "Be", "Be", "Be", "Be", "Be", "Be", "Be", "Be", "Be", "Be", "Be", "Be", "Be", "Be", "Be", "Be", "Be", "Be", "Be", "Be", "Be", "Be", "Be", "Be", "Be", "Be", "Be", "Be", "Be", "Be", "Be", "Be", "Be", "Be", "Be", "Be", "Be", "Be", "Be", "Be", "Be", "Be", "Be", "Be"], "positions_angstrom": [[-1.483, 4.45, 5.5], [-1.483, 7.416, 5.5], [-4.45, 4.45, 5.5], [-4.45, 7.416, 5.5], [1.483, 4.45, 5.5], [-1.483, 1.483, 5.5], [0.0, 8.899, 5.54], [-2.966, 5.933, 5.54], [-2.966, 8.899, 5.54], [2.966, 5.933, 5.54], [0.0, 2.966, 5.54], [0.0, 5.933, 5.54], [-2.966, 2.966, 7.622], [-2.966, 5.933, 7.622], [-2.966, 8.899, 7.622], [0.0, 0.0, 7.622], [0.0, 2.966, 7.622], [0.0, 5.933, 7.622], [-1.483, 4.45, 7.622], [-1.483, 7.416, 7.622], [-4.45, 4.45, 7.622], [-4.45, 7.416, 7.622], [1.483, 4.45, 7.622], [-1.483, 1.483, 7.622], [-1.486, 4.451, 9.723], [-1.486, 7.414, 9.722], [-4.449, 4.452, 9.724], [-4.45, 7.414, 9.724], [1.484, 4.451, 9.721], [-1.482, 1.482, 9.721], [-2.967, 2.966, 9.721], [-2.968, 5.932, 9.721], [-2.967, 8.899, 9.721], [0.001, -0.0, 9.721], [-0.0, 2.967, 9.721], [-0.0, 5.933, 9.72], [0.0, 8.896, 11.827], [-2.971, 5.932, 11.857], [-2.967, 8.899, 11.824], [2.97, 5.934, 11.846], [-0.001, 2.969, 11.828], [-0.001, 5.933, 11.825], [-1.48, 4.447, 11.818], [-1.482, 7.417, 11.816], [-4.452, 4.443, 11.82], [-4.45, 7.422, 11.819], [1.482, 4.45, 11.816], [-1.486, 1.485, 11.814], [0.671, 13.833, 14.88], [1.913, 11.852, 14.844], [3.142, 9.871, 14.839], [-1.558, 13.827, 14.915], [-0.303, 11.853, 14.688], [0.918, 9.879, 14.898], [2.147, 7.897, 14.891], [-2.538, 11.849, 14.726], [-1.312, 9.892, 14.914], [-0.072, 7.903, 14.835], [4.137, 11.845, 14.85], [-0.571, 15.812, 14.872], [-0.38, 14.548, 16.69], [0.86, 12.563, 16.701], [2.092, 10.591, 16.708], [3.32, 8.615, 16.694], [-1.354, 12.548, 16.694], [-0.14, 10.603, 16.693], [1.097, 8.614, 16.708], [2.36, 6.62, 16.68], [-2.377, 10.596, 16.707], [1.848, 14.548, 16.696], [3.089, 12.566, 16.682], [4.306, 10.584, 16.722], [0.702, 13.844, 18.517], [1.938, 11.866, 18.517], [3.174, 9.888, 18.517], [-1.523, 13.844, 18.517], [-0.287, 11.866, 18.517], [0.949, 9.888, 18.517], [2.185, 7.911, 18.517], [-2.512, 11.866, 18.517], [-1.276, 9.888, 18.517], [-0.04, 7.911, 18.517], [4.162, 11.866, 18.517], [-0.534, 15.821, 18.517], [-0.452, 14.503, 20.302], [0.784, 12.525, 20.302], [2.02, 10.548, 20.302], [3.256, 8.57, 20.302], [-1.441, 12.525, 20.302], [-0.205, 10.548, 20.302], [1.031, 8.57, 20.302], [2.267, 6.592, 20.302], [-2.43, 10.548, 20.302], [1.773, 14.503, 20.302], [3.009, 12.525, 20.302], [4.245, 10.548, 20.302]]}, "run_times": ["search of a film's placings with PET-MAD (96 atoms): 47 s on 16 vCPUs (Intel Xeon).", "r²SCAN+rVV10 relaxation of a slab, 5 runs (48 to 96 atoms): 26 to 101 s each on 16 vCPUs (AMD EPYC, Intel Xeon).", "r²SCAN+rVV10 relaxation of a joined cell (96 atoms): 121 s on 16 vCPUs (AMD EPYC).", "r²SCAN+rVV10 relaxation of a bare slab, 2 runs (48 atoms): 40 to 74 s each on 16 vCPUs (Intel Xeon).", "r²SCAN+rVV10 relaxation of a bare film in the DFT code, 2 runs (48 atoms): 45 to 52 s each on 16 vCPUs (AMD EPYC, Intel Xeon).", "r²SCAN+rVV10 single point of a crystal (2 atoms): 12 s on 16 vCPUs (Intel Xeon).", "HSE06 single point of a crystal (2 atoms): 19 s on 16 vCPUs (Intel Xeon).", "r²SCAN+rVV10 single point of a joined cell (96 atoms): 28 s on 16 vCPUs (Intel Xeon)."]}